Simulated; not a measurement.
{"formula": "Nd3AlS6", "space_group": "Cmc2_1", "property": "refractive index and optical absorption", "method": {"name": "r²SCAN+rVV10 by independent particles, moved to HSE06's gap, without excitons, local fields, phonons or spin–orbit coupling", "program": "our DFT code", "known_error": "We have no test with 4f electrons held in the core, and in our tests on 54 other crystals with direct gaps over 1.2 eV, it missed the refractive index measured below the gap by 3% on average."}, "notes": ["The 4f electrons of Nd are held in the core, so every transition from or to them is missing, and the real crystal can absorb light below these onsets.", "The onsets share the error of HSE06's gap. In our tests on six semiconductors with 4f electrons in the core, HSE06's gap was narrower than the measured one, mostly an edge of absorption, by 0.35 eV on average and by up to 0.6.", "Coordinates of k are in the reciprocal axes of the conventional cell.", "The remaining notes are on the crystal's structure and ground state.", "Nd is calculated as trivalent, with its 4f electrons held in the core, so their moment and levels are left out. Its PAW file is pslibrary's, regenerated with an added f projector that was set by agreement with VASP.", "The gap in r²SCAN+rVV10 is usually too narrow, but the 4f levels that are left out, above all Pr's and Tb's, can really lie inside a wide gap, and make the real one narrower still."], "values": {"refractive_index_at_long_wavelengths": 2.39, "electronic_permittivity": 5.7, "refractive_index_at_589_nm": 2.51, "refractive_index_at_589_nm_by_polarisation": {"along a": 2.54, "along b": 2.48, "along c": 2.52}, "birefringence_at_long_wavelengths": 0.05, "birefringence_at_589_nm": 0.065, "abbe_number": 14, "onset_of_direct_absorption_at_1_per_μm_eV": 3.19, "onset_above_band_gap_eV": 0.23, "onset_of_direct_absorption_at_10_per_μm_eV": 3.65, "direct_absorption_at_589_nm_per_μm": 0, "efficiency_of_an_ideal_solar_cell_0.5_μm_thick_by_direct_absorption_percent": 3.0}, "structure": {"cell": {"a": 10.975, "b": 13.577, "c": 6.605}, "sites": [["Nd", "4a", 0, 0.1013, 0], ["Nd", "8b", 0.1841, 0.3995, 0.0857], ["Al", "4a", 0, 0.3014, 0.6258], ["S", "4a", 0, 0.282, 0.2877], ["S", "4a", 0, 0.4573, 0.7585], ["S", "8b", 0.1617, 0.2375, 0.7894], ["S", "8b", 0.1617, 0.0273, 0.293]], "relaxed_in": "r²SCAN+rVV10", "starting_structure": "a calculated one from the Alexandria database"}, "ground_state": {"method": "r²SCAN+rVV10", "program": "our DFT code", "energy_above_hull_meV_per_atom": 16, "magnetic_order_without_4f_moments": "none"}, "notes_on_the_results": {"notes": ["Every transition is moved up by 0.57 eV, which makes the least direct gap 2.96 eV, as in HSE06. That is also its band gap.", "The transition across r²SCAN+rVV10's least direct gap, at the zone-boundary point k = (0, 1, 0), is weak: its Kane energy 2|p|²/m is 0.09 eV, as a mean over polarisations (0.00 along a, 0.00 along b and 0.28 along c). The first transition at that point whose mean Kane energy is 1 eV or more lies 0.39 eV higher.", "Some polarisation reaches 1 per μm at 3.16 eV, and at 3.38 eV all of them do, a spread of 0.22 eV. By axis, it is first reached at 3.17 eV along a, 3.38 eV along b and 3.17 eV along c.", "Up to 10 eV, the mean ε₂, smoothed by 0.1 eV, has a peak of 11 at 6.6 eV.", "Sunlight (AM1.5G) offers 2.1 mA/cm² above the band gap of 2.96 eV, of which a film 500 nm thick on a mirror, with no reflection at its front, absorbs 1.2. With only the radiative loss of a perfect absorber with that gap, a film's efficiency would be 3.0%."]}, "run_times": {"this_property": ["Our DFT code, HSE06 single point with band energies (20 atoms, 36 k-points, bands at 6 k-points): 4.0 min on 32 vCPUs (Intel Xeon).", "Our DFT code, r²SCAN+rVV10 single point with independent-particle optics (20 atoms, 48 k-points, 12-point k-mesh for the optics, 192 bands, k·p interpolation between the k-points): 3.4 min on 4 vCPUs (Intel Xeon).", "Our DFT code, r²SCAN+rVV10 single point with independent-particle optics (20 atoms, 48 k-points, 1 k-point for the optics, 65 empty bands): 87 s on 4 vCPUs (Intel Xeon).", "Together these used 2.4 vCPU-hours."]}}